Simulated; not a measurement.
{"formula": "RbAuF6", "space_group": "R-3", "property": "band gap under pressure", "method": {"name": "r²SCAN, from cells of slightly less and more volume with the shape and atoms relaxed, at 0 K", "program": "dft", "known_error": "In our tests of r²SCAN on nine mostly stiff crystals without moments, the gap's dE/d ln V was on average 1.0 eV from the measured one and its dE/dP 7 meV per GPa, though a soft crystal's error per GPa can be many times that."}, "notes": ["The slopes leave out spin–orbit coupling, which can change them.", "The remaining notes are on the crystal's structure and ground state.", "In our tests on compounds of Rh, Ir, Pd, Pt or Au with oxygen or a halogen, the gap in r²SCAN was typically 30 to 50% narrower than HSE06's, which may itself be too wide."], "caution": "Some of these results are doubtful; see the notes after them.", "structure": {"cell": {"a": 7.623, "c": 7.556}, "sites": [["Rb", "3a", 0, 0, 0], ["Au", "3b", 0, 0, 0.5], ["F", "18f", 0.0558, 0.2234, 0.6505]], "relaxed_in": "r²SCAN", "starting_structure": "a calculated one from the Materials Cloud three-dimensional crystals database, as copied in the data set Massive Atomic Diversity"}, "values": {"gap_slope_with_pressure_meV_per_GPa": -19.2, "gap_slope_with_log_volume_eV": 0.35, "least_direct_gap_slope_with_log_volume_eV": 0.35, "hydrostatic_bulk_modulus_GPa": 18.3}, "ground_state": {"method": "r²SCAN", "program": "dft", "energy_above_hull_meV_per_atom": 0, "band_gap_eV": 2.87, "band_gap_with_spin_orbit_eV": 2.82, "magnetic_order": "none"}, "notes_on_the_results": {"notes": ["With 2% less and more volume (steps of 0.02 in ln V), and the shape and atoms relaxed, the pressure changes by +0.40 and −0.33 GPa, which is a bulk modulus of 18.3 GPa. Each 1% of volume changes a by 0.33% and c by 0.33%.", "The r²SCAN gap changes by −6 meV when squeezed and by +8 meV when stretched, so dE/d ln V is 0.35 eV and dE/dP is −19.2 meV per GPa.", "The gap stays direct, so the least direct gap has nearly the same slope.", "A slope of under 1 eV in the volume is within the method's error, so even its sign is unsure."]}, "run_times": {"this_property": ["r²SCAN relaxation in a fixed cell, 5 runs (8 atoms, 320 k-points): from 7 s (1 step) to 11 s (4 steps) on 16 vCPUs (AMD EPYC), summing to 43 s.", "r²SCAN single point with band energies, 3 runs (8 atoms, 81 k-points, bands at 32 k-points): 10 to 12 s each on 4 vCPUs (AMD EPYC), summing to 33 s.", "Together these used 14 vCPU-minutes."]}}